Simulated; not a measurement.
{"formula": "Zr7Rh3", "space_group": "P6_3mc", "property": "orbital make-up of the electronic states", "method": {"name": "r²SCAN, with Löwdin's projections of the states", "program": "our DFT code", "known_error": "In our tests on 61 crystals, our DFT code and VASP agreed within 0.05 eV on a centre and 1 point on a share nine times in ten, but another choice of orbitals often changes a share by 10 to 60% of itself, and typically moves a centre by 0.1 eV, or by 0.3 for an early metal's d and 0.7 for a metal's p."}, "notes": ["Our DFT code projects the states on free atoms' orbitals, made orthogonal by Löwdin's method, and our own script averages over energy, so counts and shares are approximate.", "A shell's centre is the mean energy of the middle 80% of its filled states, over all its element's atoms, and its marks are the means around their 10% and 90% points. Its count includes its share of the bonds, so a formally empty shell has one too.", "Energies are from the Fermi level, and states are counted down to −12 eV, or −17 for Zr 4d. A shell may have gaps between its marks, so its centre is a mean and needn't be a level. Weight in a distant band can pull a mark far out, and the centre too.", "Densities of states are of both spins, and are converged to about 5%, except beside narrow peaks and in dips. Those at the Fermi level are averaged over about 0.1 eV, so beside a steep edge they take in its tail.", "The rest of the states lies in shells that aren't named, such as most elements' outer s, or in no orbital, as between the atoms. Most metals' empty p shells aren't projected on, so their neighbours' counts and shares take in part of that weight."], "values": {"filled_shells": {"Zr 4d": {"electrons_per_atom": 3.0, "centre_eV": -1.84, "lower_mark_eV": -4.0, "upper_mark_eV": -0.3}, "Rh 4d": {"electrons_per_atom": 8.3, "centre_eV": -3.32, "lower_mark_eV": -4.1, "upper_mark_eV": -2.1}}, "states_at_the_fermi_level_per_eV_per_atom": 0.95, "mean_states_per_eV_per_atom_in_ranges_from_the_fermi_level": {"−1.5 to 0 eV": 0.9, "−0.3 to 0 eV": 1.03, "0 to 0.3 eV": 0.91, "0 to 1.5 eV": 1.01}, "shares_at_the_fermi_level_percent": {"Zr 4d": 74, "Rh 4d": 9, "the rest": 17}, "states_at_the_fermi_level_per_eV_per_atom_of_its_element": {"Zr 4d": 1.0, "Rh 4d": 0.28}}, "structure": {"cell": {"a": 9.166, "c": 5.733}, "sites": [["Zr", "2b", "1/3", "2/3", 0], ["Zr", "6c", 0.1313, 0.8687, 0.1807], ["Zr", "6c", 0.462, 0.538, 0.4766], ["Rh", "6c", 0.1895, 0.8105, 0.7339]], "relaxed_in": "r²SCAN", "starting_structure": "a calculated one from the Alexandria database"}, "ground_state": {"method": "r²SCAN", "program": "our DFT code", "energy_above_hull_meV_per_atom": 0, "magnetic_order": "none"}, "notes_on_the_results": {"notes": ["Within 1.5 eV of the Fermi level the density of states, per eV and atom and averaged over about 0.1 eV, is highest (1.33) at −0.45 eV. Within 1.5 eV of the Fermi level it is lowest (0.40) at −1.15 eV."]}, "run_times": {"this_property": ["Our DFT code, r²SCAN single point with density of states (20 atoms, 150 k-points, 972-point k-mesh for the density of states): 2.3 min on 16 vCPUs (Intel Xeon)."]}}